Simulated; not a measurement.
{"formula": "Ag3VSe2S2", "space_group": "Cmm2", "property": "surface energy and band edges", "of": {"face": "(0 1 0)", "termination": "half a plane of Ag, with S at 0.39 Å beneath it as cut"}, "method": {"name": "r²SCAN+rVV10 on a slab, with HSE06 for the band edges that are marked so", "program": "dft", "known_error": "In our tests on ten faces, ionisation energies were on average 0.4 eV off in HSE06 and 0.8 in r²SCAN, and up to 1.1 and 1.7 too low (MgO), and seven faces' affinities 0.3 and 0.4 eV off on average, and up to 0.9 and 1.2; the surface energy is untested."}, "notes": ["The band edges are the crystal's own, and leave out the face's states in the gap.", "The cut leaves half of one plane on each side, and a face that ends in a whole plane can have very different values.", "The slab is bare and stoichiometric. A learned potential (PET-OMat) chose its cut and starting positions, from which r²SCAN+rVV10 relaxed it, with its middle held. A reconstruction may have been missed.", "The remaining notes are on the crystal's structure and ground state.", "r²SCAN+rVV10 puts Cu's and Ag's filled d levels too high, so such a compound's gap is typically 0.6 to 1.1 eV too narrow, and can close."], "caution": "Some of these results are doubtful; see the notes after them.", "structure": {"cell": {"a": 8.184, "b": 8.775, "c": 5.996}, "sites": [["Ag", "2a", 0, 0, 0], ["Ag", "4c", 0.25, 0.25, 0.5033], ["V", "2a", 0, 0, 0.4994], ["Se", "4d", 0.2411, 0, 0.7286], ["S", "4e", 0, 0.2061, 0.2837]], "relaxed_in": "r²SCAN+rVV10", "starting_structure": "a calculated one from the Open Quantum Materials Database", "slab": {"atoms": 40, "thickness_A": 21.9, "surface_cell": {"a": 6.0, "b": 8.18, "gamma": 90.0}}}, "values": {"surface_energy_J_per_m2": 0.3, "ionisation_energy_eV": 6.37, "electron_affinity_eV": 5.58, "ionisation_energy_hse06_eV": 6.77, "electron_affinity_hse06_eV": 5.18, "gap_at_face_eV": 0.41, "filled_surface_states_above_valence_top_eV": 0.38, "tensile_surface_stress_averaged_over_directions_N_per_m": 0.4, "outer_atoms_move_out_from_slab_middle_A": {"Ag": -3.87}}, "ground_state": {"method": "r²SCAN+rVV10", "program": "dft", "energy_above_hull_meV_per_atom": 102, "magnetic_order": "none"}, "notes_on_the_results": {"notes": ["Relaxing forms new Ag–Se bonds of 2.64 Å in place of severed ones.", "It moves Ag atoms by up to 4.8 Å, so the values are of a face that has rearranged, and may no longer end as it was cut.", "The cut breaks 4.1 Ag–S (2.46 Å) and 4.1 Ag–Se (2.58 Å) bonds per nm², besides 4.1 Ag–V (3.00 Å) contacts, for the two new faces together."]}, "run_times": {"this_property": ["The learned potential PET-OMat, first guess at the structure, which DFT may not use (8 atoms): 12 s on 4 vCPUs (AMD EPYC).", "The learned potential PET-OMat, screening and relaxations of candidate slabs, 4 runs (at most 128 atoms): from 45 s (1 face) to 5.4 min (12 faces) on 16 vCPUs (AMD EPYC), summing to 9.5 min.", "r²SCAN+rVV10 single point, 25 runs: from 13 s (16 atoms, 96 k-points) to 2.5 min (48 atoms, 49 k-points, cell with vacuum) on 16 vCPUs (AMD EPYC), summing to 26 min.", "r²SCAN+rVV10 single point, 5 runs: from 17 s (8 atoms, 150 k-points) to 31 s (24 atoms, 6 k-points, cell with vacuum) on 4 vCPUs (AMD EPYC), summing to 1.8 min.", "r²SCAN+rVV10 relaxation in a fixed cell, 10 runs (cell with vacuum): from 35 s (32 atoms, 9 k-points, 5 steps) to 3.6 min (48 atoms, 25 k-points, 9 steps) on 16 vCPUs (AMD EPYC), summing to 14 min.", "r²SCAN+rVV10 single point with band energies, 4 runs (cell with vacuum): from 1.7 min (40 atoms, 20 k-points, bands at 29 k-points) to 2.6 min (48 atoms, 49 k-points, bands at 13 k-points) on 16 vCPUs (AMD EPYC), summing to 8.7 min.", "r²SCAN+rVV10 single point with band energies, 2 runs (8 atoms, bands at 1 k-point): 14 s (105 k-points) and 15 s (108 k-points) on 4 vCPUs (AMD EPYC).", "HSE06 single point with band energies (8 atoms, 105 k-points, bands at 7 k-points): 54 s on 16 vCPUs (AMD EPYC).", "HSE06 single point, 4 runs (cell with vacuum): from 72 s (24 atoms, 6 k-points) to 3.1 min (32 atoms, 9 k-points) on 16 vCPUs (AMD EPYC), summing to 9.1 min.", "Together these used 18 vCPU-hours.", "These runs were for 7 cuts of its faces together."]}}